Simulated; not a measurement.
{"formula": "YbRe2", "space_group": "P6_3/mmc", "property": "orbital make-up of the electronic states", "method": {"name": "r²SCAN, with Löwdin's projections of the states", "program": "our DFT code", "known_error": "In our tests on 61 crystals, our DFT code and VASP agreed within 0.05 eV on a centre and 1 point on a share nine times in ten, but another choice of orbitals often changes a share by 10 to 60% of itself, and typically moves a centre by 0.1 eV, or by 0.3 for an early metal's d and 0.7 for a metal's p."}, "notes": ["Our DFT code projects the states on free atoms' orbitals, made orthogonal by Löwdin's method, and our own script averages over energy, so counts and shares are approximate.", "A shell's centre is the mean energy of the middle 80% of its filled states, over all its element's atoms, and its marks are the means around their 10% and 90% points. Its count includes its share of the bonds, so a formally empty shell has one too.", "Energies are from the Fermi level, and states are counted down to −12 eV, or −17 for Yb 5d. A shell may have gaps between its marks, so its centre is a mean and needn't be a level. Weight in a distant band can pull a mark far out, and the centre too.", "Densities of states are of both spins, and are converged to about 5%, except beside narrow peaks and in dips. Those at the Fermi level are averaged over about 0.1 eV, so beside a steep edge they take in its tail.", "The rest of the states lies in shells that aren't named, such as most elements' outer s, or in no orbital, as between the atoms. Most metals' empty p shells aren't projected on, so their neighbours' counts and shares take in part of that weight.", "The d shell of Yb is wide enough to take in part of the neighbours' states, so its weight in the filled states and at the Fermi level can be too high.", "These states are calculated without spin–orbit coupling, which would split Re 5d and Yb 4f.", "The remaining notes are on the crystal's structure and ground state.", "r²SCAN binds trivalent Yb too weakly, by about 0.6 eV for each Yb atom beyond its usual error, and divalent YbCl₂ by 0.4, in our tests against measurement. It also puts Yb's filled 4f levels too high, which narrows the gap of a compound of divalent Yb or closes it."], "caution": "The crystal's structure or ground state is in some doubt; see the notes after the results.", "structure": {"cell": {"a": 5.362, "c": 8.69}, "sites": [["Yb", "4f", "1/3", "2/3", 0.0623], ["Re", "2a", 0, 0, 0], ["Re", "6h", 0.8289, 0.6578, 0.25]], "relaxed_in": "r²SCAN", "starting_structure": "a calculated one from the Materials Project"}, "values": {"filled_shells": {"Yb 5d": {"electrons_per_atom": 2.2, "centre_eV": -2.47, "lower_mark_eV": -5.3, "upper_mark_eV": -0.4}, "Yb 4f": {"electrons_per_atom": 13.5, "centre_eV": -0.51, "lower_mark_eV": -0.8, "upper_mark_eV": -0.2}, "Re 5d": {"electrons_per_atom": 5.9, "centre_eV": -2.62, "lower_mark_eV": -4.7, "upper_mark_eV": -0.7}}, "states_at_the_fermi_level_per_eV_per_atom": 1.16, "mean_states_per_eV_per_atom_in_ranges_from_the_fermi_level": {"−1.5 to 0 eV": 3.88, "−0.3 to 0 eV": 3.47, "0 to 0.3 eV": 0.73, "0 to 1.5 eV": 0.83}, "shares_at_the_fermi_level_percent": {"Yb 4f": 56, "Re 5d": 28, "Yb 5d": 11, "the rest": 5}, "states_at_the_fermi_level_per_eV_per_atom_of_its_element": {"Yb 5d": 0.37, "Yb 4f": 1.95, "Re 5d": 0.49}}, "ground_state": {"method": "r²SCAN", "program": "our DFT code", "energy_above_hull_meV_per_atom": 0, "magnetic_order": "antiferromagnetic", "kind_of_order_is_decided_in_this_method": false}, "notes_on_the_results": {"notes": ["Within 1.5 eV of the Fermi level the density of states, per eV and atom and averaged over about 0.1 eV, is highest (9.71) at −0.60 eV. It stays above half of that from −0.78 to −0.23 eV. Within 1.5 eV of the Fermi level it is lowest (0.53) at +0.30 eV.", "The remaining notes are on the crystal's structure and ground state.", "The magnetic order is undecided, since the lowest states are too close to rank with confidence. Only some starts reach its moments, and DFT often gives such a metal moments that the real one lacks, so this one's may not be real.", "Spin–orbit coupling takes the ground state's density of states at the Fermi level from 1.16 to 1.84 per eV per atom. So large a change may come from a sharp peak, and is then unreliable."]}, "run_times": {"this_property": ["Our DFT code, r²SCAN single point with density of states (12 atoms, 256 k-points, 1,568-point k-mesh for the density of states, spin-polarised): 3.9 min on 16 vCPUs (AMD EPYC)."]}}